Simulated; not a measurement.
{"film": "amorphous sp²-bonded BN", "gas": "HCl", "method": "Plane-wave PAW DFT in VASP 6.6.1, at Γ, in fixed periodic cells with one neutral molecule or atom of the gas. The learned potential PET-MAD-S 1.6, with D3, proposed the sites and paths, and chose the optimiser's steps. Any structure here was then relaxed on r²SCAN+rVV10's own forces, with a cutoff of 400 eV and VASP's standard PAW datasets for most non-metals. Those settings also gave the vibrations, and leave multiple bonds such as N₂'s about 1% too long. Energies are single points at those structures, with more accurate datasets and a cutoff of 600 eV, in r²SCAN+rVV10, rev-vdW-DF2, PBE0-D3(BJ) and r²SCAN. The last lacks long-range dispersion, and any of them may prefer another site or path than the first's. Spin is assumed to be absent. Energies have no zero-point or thermal term, unless they say so.", "cells": "The film is modelled by 5 periodic cells, with no surface, which were chosen from 12 for a low energy and a wide gap. Each was built from chosen groups, with no dangling bond, by Wooten, Winer and Weaire's bond switching on our own rough springs, at a chosen 2.1 g/cm³, so its chemistry is assumed, and a deposited film has more defects. The learned potential PET-MAD-S 1.6 then relaxed each, with or without a brief anneal, and kept whichever of 20 or more local disturbances lowered it, and r²SCAN+rVV10 relaxed it to zero stress. This case tried 5 of them, with their atoms relaxed again in VASP.", "check_against_measurements": "This case has no verdict of its own. r²SCAN+rVV10's medians, with zero-point energy, were compared with measurements by marks that were set beforehand. Plain, melt-quenched amorphous SiO₂ passes, against silica glass. For He, Ne, H₂, O₂, Ar and N₂ the barriers to diffusion are off by 0.11 eV (14%) on average, and the permeabilities, at 200 to 1,000 °C, by a factor of 5. With Kr too, the permeabilities' activation energies are off by 0.16 eV (19%). Ar's barriers are too high, and O₂'s and N₂'s too low. SiO₂ of ordinary density that was built by bond switching is too open: its permeabilities are about 30 times too high, and their activation energies just miss their mark of 25%. A looser set of four barriers to diffusion, whose real films may differ from these cells, is off by 44%, and misses its mark of 35%. He's in amorphous ZrSiO₄ is within 1%, and water's is too low by under 10% in SiO₂ and by about a quarter in porous SiCOH, but H₂'s in hydrogenated carbon is six times too high. Against membranes that probably have pores or defects, with no mark, the activation energies of He and H₂ in SiC:H are six to eight times too high, and in the most methylated SiCOH, He's is about 20% too high and CO₂'s a third of the measured one. So a deposited film may pass a gas far more easily than these cells do.", "known_errors": "These are of the barrier to permeation in r²SCAN+rVV10, with percentages of the values' mean size. A case's cells scatter by 0.42 eV (37%) on average, as a standard deviation, so a median of five is itself rough. In cells of 22 films, nearly all of light elements, eight k-points or single points in a second code (our DFT code) each moved it by under 0.01 eV (under 1%) on average. Relaxing at the final settings moved it by 0.02 eV (1%), mostly through one cell that fell by a fifth. In the learned potential, eight copies of the cell with one molecule lowered it by 0.04 eV (3%) on average, and by up to 0.12 eV, in the 20 that converged. A harder search from another seed gave the same value, to 0.03 eV, in 24 of 28 cells, a lower one in two, a higher one in one, and no path in one. ", "film_alone": {"atoms_in_a_cell": {"B": 66, "N": 66}, "density_g_per_cm3": 2.12, "median_gap_at_Γ_eV": {"r²SCAN+rVV10": 2.46, "rev-vdW-DF2": 1.95, "PBE0-D3(BJ)": 4.1, "r²SCAN": 2.49}}, "definitions": "A cell's path is the lowest that was found on which the gas can go on without end, in any one direction, through the periodic film. A window is a narrow place between two voids, and a top is a maximum of the energy along a path. The barrier to permeation is the highest top's energy minus the free gas's, and is negative where the whole path lies below that. The barrier to diffusion is that top's energy minus the cell's lowest site's, for a gas that has come to equilibrium among the sites. The gas has to stay whole, with no new covalent bond, though it may bind to a metal's ion, and H₂O, NH₃, HF and H₂ to any cation. Nothing here includes pinholes, cracks, grain boundaries, pores wider than a cell or transport after a reaction, any of which can carry far more in a real film.", "cells_with_a_value": 0, "doubts": ["Some of these results are doubtful; see the notes after them."], "notes_on_the_results": {"doubts": ["The gas broke up or bonded to the film in 277 of the learned potential's 710 relaxations to a site, and in r²SCAN+rVV10's runs at 5 of 17 sites and tops. Those runs are left out. Many starts force it into tight places, so that share isn't a likelihood. Such a reaction could hold it more tightly, or carry it through in another form. A path also has to go round any hop in which it reacts, which can make the barrier far higher.", "There is no value in cells 1, 2, 3, 4 and 5. The learned potential found no endless path on which the gas that it was shown stays whole, so DFT had none to try."]}, "run_times": ["r²SCAN+rVV10 relaxation and vibrations of the free gas, in VASP (2 atoms): 303 s on 16 vCPUs (Intel Xeon).", "single points in r²SCAN+rVV10, then rev-vdW-DF2, then r²SCAN, then PBE0-D3(BJ), in VASP, 11 runs (2 to 134 atoms): 176 to 1,982 s each on 16 vCPUs (AMD EPYC, Intel Xeon).", "r²SCAN+rVV10 relaxation of the film alone, in VASP, 6 runs (132 atoms): 158 to 400 s each on 16 vCPUs (AMD EPYC, Intel Xeon).", "the search for sites and paths with the learned potential PET-MAD-S 1.6, 5 runs (134 atoms): 1,023 to 1,672 s each on 16 vCPUs (AMD EPYC, Intel Xeon).", "r²SCAN+rVV10 relaxation of the gas at a site, in VASP, 17 runs (134 atoms): 144 to 569 s each on 16 vCPUs (AMD EPYC, Intel Xeon).", "single points in r²SCAN+rVV10, in VASP, 5 runs (132 atoms): 148 to 270 s each on 16 vCPUs (AMD EPYC, Intel Xeon).", "r²SCAN+rVV10 vibrations of the gas in the held film, in VASP, 5 runs (134 atoms): 442 to 769 s each on 16 vCPUs (AMD EPYC, Intel Xeon)."]}